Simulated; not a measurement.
{"formula": "HoTaO4", "space_group": "C2/c", "property": "refractive index and optical absorption", "method": {"name": "r²SCAN by independent particles, moved to HSE06's gap, without excitons, local fields, phonons or spin–orbit coupling", "program": "our DFT code"}, "notes": ["The 4f electrons of Ho are held in the core, so every transition from or to them is missing, and the real crystal can absorb light below these onsets.", "The onsets share the error of HSE06's gap. In our tests on 35 oxides of early transition metals to which it gave over 4 eV, HSE06's gap was always wider than the measured one, mostly an edge of absorption, by 1.0 eV on average.", "Coordinates of k are in the reciprocal axes of the conventional cell.", "The remaining notes are on the crystal's structure and ground state.", "Ho is calculated as trivalent, with its 4f electrons held in the core, so their moment and levels are left out. Its PAW file is pslibrary's, regenerated with an added f projector that was set by agreement with VASP.", "The gap in r²SCAN is usually too narrow, but the 4f levels that are left out, above all Pr's and Tb's, can really lie inside a wide gap, and make the real one narrower still.", "The ground state's values with spin–orbit coupling are our DFT code's without it, plus the changes that VASP finds in r²SCAN, since our DFT code can't add it with our PAW files that hold 4f electrons in the core."], "structure": {"cell": {"a": 6.963, "b": 10.901, "c": 5.048, "beta": 130.83}, "sites": [["Ho", "4e", 0, 0.1312, 0.25], ["Ta", "4e", 0, 0.6026, 0.25], ["O", "8f", 0.1587, 0.2894, 0.6604], ["O", "8f", 0.2442, 0.4687, 0.2133]], "relaxed_in": "r²SCAN", "starting_structure": "a calculated one from the Materials Project"}, "values": {"refractive_index_at_long_wavelengths": 2.04, "electronic_permittivity": 4.17, "refractive_index_at_589_nm": 2.08, "refractive_index_at_589_nm_by_polarisation": {"at 54° from a": 2.04, "along b": 2.04, "at 13° from c": 2.14}, "birefringence_at_long_wavelengths": 0.091, "birefringence_at_589_nm": 0.099, "abbe_number": 44, "onset_of_direct_absorption_at_1_per_μm_eV": 6.03, "onset_above_band_gap_eV": 0.28, "onset_of_direct_absorption_at_10_per_μm_eV": 6.27, "direct_absorption_at_589_nm_per_μm": 0, "efficiency_of_an_ideal_solar_cell_0.5_μm_thick_by_direct_absorption_percent": 0.0}, "ground_state": {"method": "r²SCAN", "program": "our DFT code", "energy_above_hull_meV_per_atom": 0, "magnetic_order_without_4f_moments": "none"}, "notes_on_the_results": {"notes": ["Every transition is moved up by 1.09 eV, which makes the least direct gap 5.91 eV, as in HSE06. The band gap in HSE06 is 5.75 eV, and without phonons nothing is absorbed between the two.", "The transition across r²SCAN's least direct gap, at the zone-boundary point k = (0, 1, 0), is forbidden or nearly so: its Kane energy 2|p|²/m is under 0.01 eV. The first transition at that point whose mean Kane energy is 1 eV or more lies 0.12 eV higher.", "Some polarisation reaches 1 per μm at 5.97 eV, and at 6.13 eV all of them do, a spread of 0.16 eV. The first polarisation lies at 64° from a and the last at 11° from a, 53° apart.", "Up to 13 eV, the mean ε₂, smoothed, has peaks of 5.2 at 7.2 eV, 4.7 at 7.9 eV and 6.3 at 10.5 eV."], "on_the_method": {"known_error": "We have no test with 4f electrons held in the core, and in our tests on 54 other crystals with direct gaps over 1.2 eV, it missed the refractive index measured below the gap by 3% on average."}}, "run_times": {"this_property": ["Our DFT code, HSE06 single point with band energies (12 atoms, 45 k-points, bands at 8 k-points): 41 s on 16 vCPUs (AMD EPYC).", "Our DFT code, r²SCAN single point with independent-particle optics, 2 runs (12 atoms, 128 k-points): 19 s (1 k-point for the optics, 42 empty bands) and 7.8 min (54 empty bands) on 4 vCPUs (Intel Xeon).", "Together these used 44 vCPU-minutes."]}}